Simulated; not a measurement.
{"formula": "Al4B6O15", "space_group": "R3", "property": "surface energy and band edges", "of": {"face": "(3 -1 -2 1)", "terminations": ["O, with AlO at 0.52 Å, BO3 at 0.90 Å, B (out of BO) at 1.16 Å, B at 1.38 Å, AlO at 1.55 Å, O at 1.70 Å, O at 1.84 Å, BO (out of BO2) at 2.09 Å and O at 2.22 Å beneath it as cut", "O (out of BO2), with B at 0.84 Å, O (out of BO) at 1.03 Å, O at 1.53 Å, Al at 1.79 Å and Al at 2.22 Å beneath it as cut"]}, "method": {"name": "r²SCAN on a slab", "program": "dft"}, "notes": ["The cut isn't flat, but goes round some atoms.", "The cut breaks 13.2 Al–O (1.84 to 1.94 Å) bonds per nm², for the two new faces together.", "The slab's two sides differ, so its energy and stress are their means, and any pair of numbers is in the order of the terminations.", "The slab is bare and stoichiometric. A learned potential (PET-OMat) chose its cut.", "The remaining notes are on the crystal's structure and ground state.", "The gap in r²SCAN is typically 20 to 30% too narrow, by our tests."], "caution": "Some of these results are doubtful; see the notes after them.", "structure": {"cell": {"a": 11.44, "c": 6.48}, "sites": [["Al", "3a", 0, 0, 0], ["Al", "9b", 0.0243, 0.7675, 0.0578], ["B", "9b", 0.185, 0.0422, 0.3136], ["B", "9b", 0.1968, 0.1356, 0.6579], ["O", "9b", 0.0578, 0.155, 0.1805], ["O", "9b", 0.0702, 0.6844, 0.2594], ["O", "9b", 0.1549, 0.1176, 0.8594], ["O", "9b", 0.1622, 0.0274, 0.5254], ["O", "9b", 0.1748, 0.7979, 0.8999]], "relaxed_in": "r²SCAN", "starting_structure": "a calculated one from the Materials Project", "slab": {"atoms": 150, "thickness_A": 19.5, "surface_cell": {"a": 6.95, "b": 10.88, "gamma": 92.4}}}, "values": {"mean_surface_energy_J_per_m2": null, "ionisation_energy_eV": null, "electron_affinity_eV": null}, "ground_state": {"method": "r²SCAN", "program": "dft", "energy_above_hull_meV_per_atom": 0, "magnetic_order": "none"}, "notes_on_the_results": {"notes": ["As cut, the slab has an electric field inside, from a polar cut or from charge that passes between its sides, and it wasn't relaxed. Another termination of this face needn't have one. Such a field tilts a slab's levels, and makes its energy depend on its thickness. So its figures are unreliable, and none is given as a value."], "on_the_method": {"known_error": "None applies, since it gives no value."}}, "run_times": {"this_property": ["The learned potential PET-OMat, first guess at the structure, which DFT may not use (25 atoms): 11 s on 4 vCPUs (Intel Xeon).", "The learned potential PET-OMat, screening and relaxations of candidate slabs, 5 runs (at most 128 atoms): from 3.1 min (1 face) to 16 min (13 faces) on 16 vCPUs (AMD EPYC), summing to 32 min.", "r²SCAN single point, 19 runs: from 16 s (50 atoms, 12 k-points, cell with vacuum) to 6.8 min (200 atoms, 25 k-points, cell with vacuum) on 16 vCPUs (AMD EPYC), summing to 29 min.", "r²SCAN single point, 7 runs: from 19 s (25 atoms, 44 k-points) to 27 s (50 atoms, 4 k-points, cell with vacuum) on 4 vCPUs (AMD EPYC), summing to 2.8 min.", "r²SCAN relaxation in a fixed cell, 6 runs (cell with vacuum): from 25 s (50 atoms, 9 k-points, 6 steps) to 2.4 min (150 atoms, 6 k-points, 14 steps) on 16 vCPUs (AMD EPYC), summing to 5.1 min.", "r²SCAN single point with band energies, 3 runs (cell with vacuum): from 43 s (75 atoms, 12 k-points, bands at 20 k-points) to 2.5 min (150 atoms, 8 k-points, bands at 17 k-points) on 16 vCPUs (AMD EPYC), summing to 4.0 min.", "r²SCAN single point with band energies, 2 runs (25 atoms, bands at 1 k-point): 9 s (3×3×3 k-mesh) and 9 s (28 k-points) on 4 vCPUs (AMD EPYC).", "HSE06 single point, 4 runs: from 12 s (25 atoms, 3×3×3 k-mesh) to 98 s (100 atoms, 4 k-points, cell with vacuum) on 16 vCPUs (AMD EPYC), summing to 2.9 min.", "Together these used 20 vCPU-hours.", "These runs were for 6 cuts of its faces together."]}}